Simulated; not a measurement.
{"formula": "BSb", "space_group": "F-43m", "property": "the band gap in LAK, TASK, mTASK or HLE17, semilocal stand-ins for a hybrid", "method": {"name": "a meta-GGA made for gaps, starting from the crystal as relaxed in r²SCAN", "program": "VASP 6.6.1", "settings": {"functional": "mTASK"}, "run_in": "mTASK", "in_general": "Each meta-GGA is self-consistent on the ground state's structure and magnetic order, without spin–orbit coupling. Against measured gaps, our mean signed errors for s–p semiconductors and for insulators over 4.5 eV were: TASK +0.1 and −0.5 eV, mTASK +0.4 and +0.5, LAK −0.2 and −2.4, HLE17 −0.3 and −1.7, and r²SCAN −0.6 and −2.5. All were low for oxides with empty d shells, and TASK averaged −0.7 in oxides and fluorides. VASP gives the levels, and our own scripts find the band edges. Any check in GPAW calls Libxc through a wrapper of our own for LAK and HLE17, and makes some of its PAW files afresh."}, "structure": {"cell": {"a": 5.248}, "sites": [["B", "4a", 0, 0, 0], ["Sb", "4c", 0.25, 0.25, 0.25]], "relaxed_in": "r²SCAN", "starting_structure": "a calculated one from the Materials Project"}, "values": {"band_gap_in_mTASK_in_eV": 1.09, "excess_of_the_least_direct_gap_over_the_band_gap_in_mTASK_in_eV": 2.05}, "notes_on_the_results": {"notes": ["Band gap in mTASK, by VASP, on the structure that r²SCAN gave: 1.09 eV, indirect, from Γ to X. The least direct gap is 3.14 eV, at Γ.", "Band gap in r²SCAN itself, by our DFT code in the ground state: 0.86 eV, indirect, from Γ to X."]}, "run_times": {"this_calculation": ["VASP, mTASK ground state and band-edge search (2 atoms, 8×8×8 k-mesh): 36 s on 16 vCPUs (AMD EPYC)."]}}